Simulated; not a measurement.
{"property": "capture of carriers at a defect's level", "host": "α-Al₂O₃", "formula": "Al2O3", "space_group": "R-3c", "defect": "N on a site of O next to a vacancy of Al", "symbol": "N_O–v_Al", "level": "(-1/-2)", "method": "Every value is calculated by DFT, and not measured, in our plane-wave PAW DFT code. Each is under its method's name: the screened hybrid HSE06; DD-r²SCAN, which is r²SCAN with a share of 1/ε∞ = 0.322 of unscreened exact exchange; the middle-range hybrid HISS; or plain r²SCAN, whose gap is too narrow. The cell has 190 sites, on r²SCAN's lattice, with one mean-value k-point and smooth cutoffs centred on 510 eV (HSE06 and HISS) and 540 eV (DD-r²SCAN and r²SCAN). Each charge's start came from a search of many sites, shapes and spins in r²SCAN and HSE06, on an earlier build. HSE06 relaxed those starts. To find two states that a downhill path joins, one charge's structure is then given the other charge and relaxed. Each method relaxed both states at those spins, and followed each along the line through the minima, with closed shells kept unpolarised. Lower electronic states were searched for at both minima's structures, and not at the other points. The points take a looser SCF tolerance than the default, which moved a test's energy by under 0.2 meV. Where the carrier leaves its orbital on the defect, the difference of the two curves is extended as a straight line. Levels have Kumagai and Oba's correction (Phys. Rev. B 89, 195205), and count from that method's own band edges. The ions beyond the cell are added, as a second vibration that a point charge displaces, to the relaxation energies, Huang–Rhys factors, light, barriers and cross-sections. Cross-sections follow Alkauskas, Yan and Van de Walle (Phys. Rev. B 90, 075202), on each method's anharmonic curves. All take HSE06's electron–phonon coupling with the bands within 26 meV of the edge, uncorrected for the cell's charge, and a point charge's Sommerfeld factor at HSE06's harmonic mean mass. That analysis is by our own code. There is no spin–orbit coupling, dispersion term, vibrational entropy or narrowing of the gap by vibrations.", "lab_check": {"result": "This kind missed most of the marks that were set before it was compared with measurements. Only its levels passed. The figures are HSE06's, mostly for Si, Ge and GaN, and no gate oxide or silicon nitride was checked.", "levels": "Passed in HSE06 and DD-r²SCAN, and missed in the other two. 55 of 57 were found, and missed by 0.13 eV on average (10% of the gap), and by up to 0.67. DD-r²SCAN's missed by 0.13, HISS's by 0.18 and r²SCAN's by 0.28. Differences within a host missed by 0.14 eV, which is 90% of their mean size, though those over 0.2 eV had the right sign in 93% of pairs. The only three in oxides (Ga₂O₃ and ZnO) were all about 0.4 eV too shallow (34 to 71% of their depth). HSE06's gaps of GaN and AlN are 8% too narrow, and the other hybrids' 5 to 16% too wide. Oxides' gaps may be further off.", "relaxation_energies": "Missed. 20 were too large by 0.17 eV on average (53% of the measured mean), as an offset and not a factor, and the other hybrids' were larger still. In GaN about 0.07 eV of that comes from how the measured ones are defined. Changes within a host were good to 28%, and those over 0.1 eV had the right sign in 96% of pairs. Ten phonon energies were 37% too low, largely as they leave out the ions beyond the cell.", "light": "Missed. All 16 energies were too low, by 0.45 eV on average (17%; DD-r²SCAN's missed by 12% and HISS's by 11%) and by up to 1.3 in ZnO, though changes over 0.2 eV within a host all had the right sign. Ten widths in GaN were within 11% on average, but their order was unreliable.", "cross_sections": "Missed badly. 30 of 44 got a value. The 16 that release under three times their relaxation energy were off by a median factor of 10, and by up to 10⁵. The other 14 were off by a median factor of about 6,000, and by up to 10¹⁰ or more, nearly all too low, as were all 7 at attractive centres.", "barriers": "Missed. The cross-sections' own had a value for only 11, which missed by 0.02 eV on average, or as much as their size. Of the 16 classical barriers on the curves, 8 were under 0.1 eV, and the rest were 0.12 to 2.3 eV. So a high barrier or a small cross-section here doesn't show that the real capture is slow."}, "known_error": "A random sample, of 69 levels of 25 defects, was repeated in HSE06 in a cell about twice as large, at one k-point. In gaps over 2 eV the levels moved by 0.3% of the gap on average, the relaxation energies by 1.5% of their mean and the barriers by 5% of theirs. In narrower gaps those were 1.3%, 7% and 27%, the last mostly in a few cases. Cross-sections typically moved under twofold, but at worst by over 10⁵ (in Ge). By the later, fuller set of those repeats, about one in nine distances between the minima, and one in seven Huang–Rhys factors, moved by 10% or more. Searching 26 crossings in all coordinates changed their barriers by about 20% of their mean, and lowered 5 by over 0.1 eV. In a small cell, VASP's HSE06 repeated 172 sums of the two relaxation energies to 0.3% of their mean in the wider gaps, and to 0.5% in the narrower. In one more it ended in another electronic state, and was 55% higher. A barrier that rests on an extended curve is rough. Searching 61 defects again, with three times the random moves, found a lower state at 7 of their 183 stable charges (4%).", "definitions": "Q is the mass-weighted distance along the straight line from the higher charge's minimum (x = 0) to the lower's (x = 1). A charge's relaxation energy is its energy at the other's structure above its own minimum. Its phonon energy is from the cell's curvature along Q about that minimum, and its Huang–Rhys factor counts the phonons in its relaxation. A barrier on the curves is the least classical energy at which the two states meet, with the carrier at its band's edge. Tunnelling or a crossing off the line can make a real activation energy far lower, and a repulsive centre's field adds to it. Marcus's is (released − λ)²/4λ, for the mean relaxation energy λ, where the two are within twofold. A capture is inverted if it releases more than the final charge's relaxation energy. Light's energies are vertical ones, between the level and that band's edge. They're given where they lie in the gap and both charges keep the carrier on the defect, and don't show that it glows. A width is at half height, for a Gaussian. It takes one vibration along the line for all those in the cell, and so is narrower than they would give wherever soft and stiff ones both take part. A cross-section is for direct capture by many phonons alone, into one final structure, and is the coefficient over √(3kT/m), with the density-of-states mass. It leaves out capture through excited or hydrogen-like states, other vibrations, Auger capture and light, so a real one can be far larger. The carrier is taken to be in its band, though many oxides trap holes by themselves. A host's atom between the sites, with an empty site beside it, has sometimes just swung aside by about 1 Å, with its bonds whole. A small v is a vacancy.", "notes_with_values_in_HSE06_unless_they_name_another_method": ["Some of these results are doubtful; see the notes after them."], "band_gap_eV": {"HSE06": 8.11, "DD-r²SCAN": 10.15, "HISS": 9.45, "r²SCAN": 7.15}, "level_above_valence_band_eV": {"HSE06": 3.33, "DD-r²SCAN": 4.07, "HISS": 3.82, "r²SCAN": 2.32}, "distance_between_the_minima_u½Å": {"HSE06": 4.05, "DD-r²SCAN": 4.12, "HISS": 4.14, "r²SCAN": 3.9}, "longest_move_of_an_atom_Å": {"HSE06": 0.66, "DD-r²SCAN": 0.67, "HISS": 0.67, "r²SCAN": 0.66}, "part_of_each_relaxation_energy_from_ions_beyond_the_cell_eV": 0.39, "states": [{"charge": -1, "net_spin_μB": 1, "structure_in_HSE06": "One N lies 0.85 Å from a 4-fold site of O, with 1 O at 1.41 Å and 2 Al at 2.00 to 2.01 Å. A 6-fold site of Al is empty, 1.62 Å from the N.", "relaxation_energy_eV": {"HSE06": 2.51, "DD-r²SCAN": 2.62, "HISS": 2.89, "r²SCAN": 1.72}, "phonon_energy_meV": {"HSE06": 113, "DD-r²SCAN": 114, "HISS": 120, "r²SCAN": 103}, "Huang_Rhys_factor": {"HSE06": 22.0, "DD-r²SCAN": 23.0, "HISS": 25.0, "r²SCAN": 17.0}}, {"charge": -2, "net_spin_μB": 2, "structure_in_HSE06": "One N lies on a 4-fold site of O, with 3 Al at 1.90 to 2.22 Å. A 6-fold site of Al is empty, 1.86 Å from the N.", "relaxation_energy_eV": {"HSE06": 5.17, "DD-r²SCAN": 5.66, "HISS": 5.72, "r²SCAN": 5.04}, "phonon_energy_meV": {"HSE06": 45, "DD-r²SCAN": 47, "HISS": 47, "r²SCAN": 45}, "Huang_Rhys_factor": {"HSE06": 110.0, "DD-r²SCAN": 110.0, "HISS": 120.0, "r²SCAN": 110.0}}], "electron_capture": {"reaction": "N_O–v_Al(-1) + e⁻ → N_O–v_Al(-2)", "centre": "repulsive", "energy_released_eV": {"HSE06": 4.78, "DD-r²SCAN": 6.07, "HISS": 5.62, "r²SCAN": 4.83}, "barrier_rests_on_an_extended_curve_in": "HSE06 and r²SCAN", "barrier_on_the_curves_eV": {"HSE06": 0.03, "DD-r²SCAN": 0.03, "HISS": 0.0, "r²SCAN": 0.01}, "Marcus's_barrier_eV": {"HISS": 0.1}, "emitted_light_eV": {"DD-r²SCAN": 0.41}, "absorbed_light_that_frees_the_carrier_eV": {"HSE06": 7.3, "DD-r²SCAN": 8.69, "HISS": 8.52, "r²SCAN": 6.55}, "doubts_on_the_cross_section": "In HSE06 the curves cross close to the minimum at which the coupling was taken, where a coupling that is linear in the move vanishes, so the cross-section may be off tenfold or more, mostly by being too small. The coupling was taken at a minimum beyond the stretch over which the curves follow one orbital, so it may be another orbital's.", "direct_multiphonon_cross_section_at_300_K_cm²": {"HSE06": 3e-17}, "in_HSE06": {"coupling_eV_per_u½Å": 0.49, "coupling_taken_at": "N_O–v_Al(-1)", "Sommerfeld_factor_at_300_K": 0.011, "coefficient_at_300_K_cm³_per_s": 5.6e-10, "cross_section_cm²": {"150 K": 7.9e-18, "450 K": 5.4e-17}, "its_activation_energy_near_300_K_eV": 0.04}}, "hole_capture": {"reaction": "N_O–v_Al(-2) + h⁺ → N_O–v_Al(-1)", "centre": "attractive", "energy_released_eV": {"HSE06": 3.33, "DD-r²SCAN": 4.07, "HISS": 3.82, "r²SCAN": 2.32}, "barrier_rests_on_an_extended_curve_in": "HISS", "barrier_on_the_curves_eV": {"HSE06": "not found, as the level stops moving", "DD-r²SCAN": "not found, as the level stops moving", "r²SCAN": "not found, as the level stops moving"}, "Marcus's_barrier_eV": {"HISS": 0.01}, "emitted_light_eV": {"HSE06": 0.82, "DD-r²SCAN": 1.45, "HISS": 0.93, "r²SCAN": 0.6}, "absorbed_light_that_frees_the_carrier_eV": {"DD-r²SCAN": 9.74}, "doubts_on_the_cross_section": "The coupling was taken at a minimum beyond the stretch over which the curves follow one orbital, so it may be another orbital's. An attractive centre often captures much faster through its hydrogen-like states. A value over 2.0e-14 cm² passes what s-wave scattering allows at 300 K, so it only shows that the capture is very fast.", "direct_multiphonon_cross_section_at_300_K_cm²": {"HISS": 3.6e-14}, "in_HSE06": {"coupling_eV_per_u½Å": 0.016, "coupling_taken_at": "N_O–v_Al(-1)", "Sommerfeld_factor_at_300_K": 31.0}}, "agreement_between_methods": {"the_level_lies": {"in the gap's lower half": "HSE06, DD-r²SCAN, HISS and r²SCAN"}, "the_electron's_capture_is": {"not inverted": "HSE06, HISS and r²SCAN", "inverted": "DD-r²SCAN"}, "the_hole's_capture_is": {"inverted": "HSE06, DD-r²SCAN, HISS and r²SCAN"}, "range_of_λ_among_the_hybrids_as_percent_of_its_mean": 11}, "atoms_in_HSE06": {"orbital_that_takes_the_carrier": "By Löwdin's projections at x = 0.5 and one k-point, which can make like atoms differ, it has 48% on O1 (mostly p) and 37% on N1 (mostly p), and 1% on the half of the atoms that is furthest from the defect.", "bonds_and_near_distances_that_change_most_Å_from_-1_to_-2": ["O1–N1 1.412 → 2.643", "Al6–N1 2.925 → 2.223", "Al3–O1 2.359 → 1.858", "O4–N1 3.475 → 3.915", "O1–O2 3.791 → 4.051", "Al5–O1 1.998 → 1.775", "O3–N1 2.758 → 2.970", "Al5–O7 1.976 → 2.146", "Al4–O1 1.927 → 1.767"], "shortest_distances_between_a_vacancy's_neighbours_Å": ["O–N 1.41 → 2.64 (2.73 in the perfect crystal)", "O–O 2.62 → 2.68 (2.53 in the perfect crystal)", "O–O 2.65 → 2.68 (2.53 in the perfect crystal)", "O–N 2.60 → 2.76 (2.62 in the perfect crystal)", "O–O 2.65 → 2.81 (2.62 in the perfect crystal)", "O–O 2.83 → 2.68 (2.53 in the perfect crystal)"], "columns": "atom | place at x = 0, in Å from the defect's middle | move to x = 1, in Å | moments at x = 0 and 1, in μB | Bader charges likewise", "nearest_atoms": ["N1 | -0.22 -0.78 0.09 | -0.40 0.04 0.52 | 0.73 1.49 | -0.67 -0.97", "O1 | 0.68 -0.71 -1.00 | 0.28 0.14 -0.50 | 0.11 0.06 | -1.08 -1.67", "O2 | -0.54 2.39 0.80 | -0.01 0.00 0.00 | 0.01 0.01 | -1.70 -1.70", "Al1 | 0.34 -2.00 1.57 | -0.03 -0.03 0.08 | 0.02 0.06 | 2.57 2.57", "Al2 | -2.06 -0.50 -0.68 | -0.04 0.02 0.03 | 0.02 0.04 | 2.58 2.58", "O3 | 2.04 0.60 0.85 | -0.03 0.01 -0.04 | 0.01 0.01 | -1.69 -1.69", "O4 | 0.97 2.06 -1.54 | 0.03 0.05 -0.01 | 0.00 0.00 | -1.70 -1.71", "O5 | -1.36 0.82 -1.61 | 0.02 -0.02 0.05 | 0.00 0.01 | -1.70 -1.70", "Al3 | 0.12 0.89 -2.65 | 0.09 -0.11 0.11 | 0.00 0.00 | 2.58 2.59", "Al4 | 0.16 -2.05 -2.29 | 0.06 0.07 0.01 | 0.01 0.01 | 2.58 2.58", "Al5 | 2.58 -0.57 -0.42 | -0.13 0.05 -0.13 | 0.01 0.01 | 2.58 2.59", "Al6 | -2.28 -0.59 2.16 | 0.03 -0.03 -0.03 | 0.00 0.06 | 2.58 2.58", "O6 | -0.51 4.85 0.77 | 0.00 0.00 0.00 | 0.00 0.00 | -1.72 -1.72", "O7 | 4.15 -0.63 0.78 | -0.02 0.00 0.00 | 0.00 0.00 | -1.73 -1.72"]}, "curves_in_HSE06": {"columns": "x | Q in u½Å | the cell's energy in eV above its own minimum, of N_O–v_Al(-1) | of N_O–v_Al(-2). Brackets mark a point that the curve leaves out, as one charge's electrons are changing their state there or before it, and a dash one that wasn't obtained.", "points": ["-0.26 | -1.04 | 2.674 | –", "-0.21 | -0.83 | 1.452 | –", "-0.15 | -0.59 | 0.616 | –", "-0.12 | -0.48 | 0.362 | (5.732)", "0.00 | 0.00 | 0.000 | (4.771)", "0.17 | 0.67 | 0.348 | 3.205", "0.33 | 1.35 | 0.971 | 1.836", "0.50 | 2.02 | 1.547 | 0.953", "0.67 | 2.70 | 1.916 | 0.412", "0.83 | 3.37 | (2.110) | 0.105", "1.00 | 4.05 | (2.116) | 0.000", "1.19 | 4.83 | (2.333) | 0.160", "1.37 | 5.54 | (2.845) | 0.627", "1.54 | 6.23 | (3.682) | 1.429", "1.71 | 6.90 | (4.898) | 2.622"]}, "host_crystal": {"primitive_cell_Å": ["-4.7596 0.0000 0.0000", "2.3798 -4.1219 0.0000", "-2.3798 1.3740 4.3321"], "supercell_matrix": [[-2, -3, -1], [0, 2, -1], [3, 0, -1]], "nearest_image_Å": 12.7, "means_over_directions_in_r²SCAN": {"optical_permittivity": 3.1, "static_permittivity": 10.1, "mean_longitudinal_optical_phonon_meV": 108}, "masses_of_one_band_and_valley_in_HSE06": {"electron": {"density_of_states": 0.38, "harmonic_mean": 0.38}, "hole": {"density_of_states": 2.1, "harmonic_mean": 0.9}}}, "notes_on_the_results": {"notes_with_values_in_HSE06_unless_they_name_another_method": ["This N_O–v_Al(-2) lies 0.18 eV above the lowest that was found at that charge, and so is metastable. The level between the two charges' lowest states is at 3.15 eV from the valence band's edge.", "N_O–v_Al(-2) is never the lowest charge (a negative U), by at least 0.14 eV: -1 and -3 are equal at 3.01 eV from the valence band's edge.", "At the other charge's structure N_O–v_Al(-2) has a lower electronic state than the one whose values are given: by 2.43 eV in HSE06 (net spin 0 μB), 2.71 eV in HISS (net spin 0 μB) and 2.15 eV in r²SCAN (net spin 0 μB).", "In HSE06, DD-r²SCAN and r²SCAN the level stops moving along the line before it reaches the valence band. An excited state, which an extended curve may follow, or other motions could still take it there, so this doesn't show that holes are captured slowly.", "In HSE06, DD-r²SCAN, HISS and r²SCAN the carrier changes its orbital on the defect between the minima. The curves keep to one orbital, so barriers beyond that change are less sure.", "In HSE06, DD-r²SCAN, HISS and r²SCAN an atom moves by over 0.6 Å, so one straight vibration describes the change only roughly.", "In DD-r²SCAN the carrier moves to other atoms on the way to the conduction band, and the curves follow it. Its first orbital might give a lower barrier."]}, "run_times": ["HSE06 relaxation and search for lower electronic states in our DFT code, 4 runs (189 atoms): 20 to 46 s each on one H100.", "HSE06 in our DFT code: both charges' relaxations, the points of both curves, and the searches for lower electronic states (189 atoms): 282 s on one H100.", "HSE06 relaxation of the perfect supercell, and band edges in the primitive cell, in our DFT code (190 atoms): 22 s on one H200.", "HSE06 electron–phonon couplings with the band edges in our DFT code (189 atoms): 132 s on one H100.", "DD-r²SCAN in our DFT code: both charges' relaxations, the points of both curves, and the searches for lower electronic states (189 atoms): 403 s on one H100.", "DD-r²SCAN relaxation of the perfect supercell, and band edges in the primitive cell, in our DFT code (190 atoms): 14 s on one H200.", "HISS in our DFT code: both charges' relaxations, the points of both curves, and the searches for lower electronic states (189 atoms): 269 s on one H100.", "HISS relaxation of the perfect supercell, and band edges in the primitive cell, in our DFT code (190 atoms): 28 s on one H200.", "r²SCAN in our DFT code: both charges' relaxations, the points of both curves, and the searches for lower electronic states (189 atoms): 1,055 s on 32 vCPUs (Intel Xeon 6975P-C).", "r²SCAN relaxation of the perfect supercell, and band edges in the primitive cell, in our DFT code (190 atoms): 12 s on 32 vCPUs (AMD EPYC)."]}